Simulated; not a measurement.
{"formula": "AgInSnS4", "space_group": "Imma", "property": "electric field gradients and quadrupole couplings", "method": {"name": "r²SCAN", "program": "dft", "known_error": "In our tests on 74 crystals, 83 quadrupole couplings of various elements lay typically 10% from the measured ones, and within 25% four times in five, though small ones can be far off."}, "notes": ["The gradients are for atoms at rest. Vzz is the tensor's principal value of largest size. A coupling is the size of eQVzz/h, for the isotope's tabulated quadrupole moment Q (Stone, IAEA, INDC(NDS)-0833, 2021). A site's number counts its element's sites in the structure's order.", "Spin–orbit coupling is left out, which can move the gradients at and beside In and Sn. In our tests it moved some heavy elements' by next to nothing, and Bi's in Bi₂Se₃ by over half.", "The remaining notes are on the crystal's structure and ground state.", "r²SCAN puts Cu's and Ag's filled d levels too high, so such a compound's gap is typically 0.6 to 1.1 eV too narrow, and can close."], "structure": {"cell": {"a": 7.65, "b": 7.657, "c": 10.825}, "sites": [["Ag", "4e", 0, 0.25, 0.6177], ["In", "4a", 0, 0, 0], ["Sn", "4c", 0.25, 0.25, 0.25], ["S", "8h", 0, 0.0186, 0.2457], ["S", "8i", 0.2324, 0.25, 0.014]], "relaxed_in": "r²SCAN", "starting_structure": "a calculated one from the Materials Project"}, "values": {"sites": {"Ag": {"Vzz_1e21_V_per_m2": 0.074, "asymmetry": 0.35}, "In": {"Vzz_1e21_V_per_m2": 3.94, "asymmetry": 0.75, "Vzz_axis": "at 78° to its shortest bond (to S)", "isotope": "115In", "quadrupole_coupling_size_MHz": 73.5, "highest_NQR_line_MHz": 11.7}, "Sn": {"Vzz_1e21_V_per_m2": -4.27, "asymmetry": 0.57}, "S1": {"Vzz_1e21_V_per_m2": -5.02, "asymmetry": 0.74, "isotope": "33S", "quadrupole_coupling_size_MHz": 8.43, "highest_NQR_line_MHz": 4.58}, "S2": {"Vzz_1e21_V_per_m2": 5.67, "asymmetry": 0.22, "isotope": "33S", "quadrupole_coupling_size_MHz": 9.52, "highest_NQR_line_MHz": 4.8}}}, "ground_state": {"method": "r²SCAN", "program": "dft", "energy_above_hull_meV_per_atom": 0, "magnetic_order": "none"}, "notes_on_the_results": {"notes": ["By Löwdin's projections, In's p orbital along the axis of Vzz holds 0.50 electrons, and the two across it 0.52 each on average. These counts move charge from anions to cations, so they compare only between sites with like neighbours, and to about 0.03 electron. In our tests an imbalance of under 0.2 electron followed the gradient poorly."]}, "run_times": {"this_property": ["r²SCAN single point with electric field gradients (14 atoms, 5×5×5 k-mesh): 9 s on 4 vCPUs (AMD EPYC).", "r²SCAN single point (14 atoms, 5×5×5 k-mesh): 18 s on 4 vCPUs (AMD EPYC).", "Together these used 1.8 vCPU-minutes."]}}